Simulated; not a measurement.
{"formula": "Sr2PN3", "space_group": "Cmce", "property": "large polarons", "method": {"name": "r²SCAN, by Fröhlich's model and Feynman's solution of it, from the band masses, the Born charges and the vibrations at Γ", "program": "dft", "known_error": "In our tests on six simple semiconductors and halides, the electrons' coupling lay within 20% of the value that follows from measurements in five (listed by Devreese, arXiv:cond-mat/0004497) and was half of it in CuCl (whose measured phonon we took from memory), and holes, edges of d or f bands and compounds of Pb, Bi or Po weren't tested."}, "notes": ["Masses are in electron masses, at the polar phonons' energy from each band edge, and α is the Fröhlich coupling. The model leaves out short-range forces, which can trap a carrier whatever its α.", "Here k is in the reciprocal vectors of the cell that is given.", "The remaining notes are on the crystal's structure and ground state.", "The gap in r²SCAN is typically 20 to 30% too narrow, by our tests."], "values": {"electron_frohlich_coupling": 1.67, "electron_polaron_binding_meV": 106, "electron_polaron_mass_m_e": 0.75, "hole_frohlich_coupling": 2.53, "hole_polaron_binding_meV": 159, "hole_polaron_mass_m_e": 2.1, "mean_longitudinal_polar_phonon_meV": 61}, "structure": {"cell": {"a": 5.358, "b": 10.848, "c": 11.928}, "sites": [["Sr", "8f", 0, 0.0568, 0.1424], ["Sr", "8f", 0, 0.1395, 0.5756], ["P", "8f", 0, 0.2424, 0.3317], ["N", "8e", 0.25, 0.2801, 0.25], ["N", "8f", 0, 0.0946, 0.3591], ["N", "8f", 0, 0.165, 0.9387]], "relaxed_in": "r²SCAN", "starting_structure": "a calculated one from the Alexandria database"}, "ground_state": {"method": "r²SCAN", "program": "dft", "energy_above_hull_meV_per_atom": 0, "magnetic_order": "none"}, "notes_on_the_results": {"notes": ["ε∞ is 4.76 and ε₀ is 15.1, and 1/ε∞ − 1/ε₀, as a mean over directions, is 0.144. The longitudinal polar modes that screen most lie between 29 and 124 meV. One mean stands for them only roughly.", "Electrons, at the zone-boundary point k = (0, 1, 0): the conductivity mass is 0.54, and α uses ⟨√m⟩² = 0.56. Summed over the polar modes, α is 1.67, and with a mean phonon of 62 meV the length √(ħ/2mω) is 10.5 Å. The polaron is bound by 106 meV, and its mass is 0.75.", "Holes, at Γ: the conductivity mass is 1.2, and α uses ⟨√m⟩² = 1.3. Summed over the polar modes, α is 2.53, and with a mean phonon of 61 meV the length √(ħ/2mω) is 7.0 Å. The polaron is bound by 159 meV, and its mass is 2.1. By direction and band, the masses run from about 0.74 to 2.3 or more, so one mass stands for them only roughly."]}, "run_times": {"this_property": ["r²SCAN DFPT Γ-point phonons, permittivity and Born charges with their ground state (24 atoms, 48 k-points, 192-point k-mesh for the field's response in a reduced basis): 15 min on 16 vCPUs (Intel Xeon).", "r²SCAN single point with band energies, 2 runs (24 atoms, 30 k-points, bands at 56 k-points): 16 to 17 s each on 16 vCPUs.", "Together these used 4.2 vCPU-hours."]}}